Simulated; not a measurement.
{"formula": "Sc6Al2N", "space_group": "Fm-3m", "property": "Bader charges", "method": {"name": "r²SCAN, with Bader's analysis of the density", "program": "our DFT code", "known_error": "In our tests on over 100 crystals, our DFT code's and VASP's mean charges of an element differed by 0.01 e in the median, and by about 0.3 e at most, in perchlorates, where our DFT code's match a calculation with all the electrons."}, "notes": ["A Bader charge is not an oxidation state: in a salt it's usually smaller, and in an alloy it also counts how the atoms share the space.", "Our own script averages the atoms' charges, and gives any maximum of the density on a bond between two like atoms of a non-metal or metalloid to those atoms.", "Electrons between the atoms, as in an electride, count as an atom's unless the density has a maximum there."], "caution": "The crystal's structure or ground state is in some doubt; see the notes after the results.", "values": {"mean_charges_e": {"Sc": 1.27, "Al": -2.37, "N": -2.13}, "mean_basin_volumes_Å3": {"Sc": 13.5, "Al": 36.7, "N": 14.2}, "electrons_outside_the_atoms_per_formula_unit": 0.73}, "structure": {"cell": {"a": 8.867}, "sites": [["Sc", "24e", 0.2454, 0, 0], ["Al", "8c", 0.25, 0.25, 0.25], ["N", "4a", 0, 0, 0]], "relaxed_in": "r²SCAN", "starting_structure": "a calculated one from the Alexandria database"}, "ground_state": {"method": "r²SCAN", "program": "our DFT code", "energy_above_hull_meV_per_atom": 50, "magnetic_order": "ferromagnetic", "kind_of_order_is_decided_in_this_method": false}, "notes_on_the_results": {"notes": ["The density has maxima away from the nuclei, whose 0.73 electrons per formula unit belong to no atom.", "The basins leave out 3% of the cell, where the density is under 0.001 electrons per bohr³ or belongs to no atom.", "The remaining notes are on the crystal's structure and ground state.", "The magnetic order is undecided, since the lowest states are too close to rank with confidence. DFT often gives a metal weak moments that the real one lacks, so this one's may not be real."]}, "run_times": {"this_property": ["Our DFT code, r²SCAN single point with Bader charges (9 atoms, 8×8×8 k-mesh, spin-polarised): 24 s on 4 vCPUs (AMD EPYC)."]}}